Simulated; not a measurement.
{"formula": "SrRhPdGe2", "space_group": "P4/nmm", "property": "optical response and colour of a metal", "method": {"name": "r²SCAN", "program": "dft", "known_error": "In our tests on 21 metals, its reflectance near 633 nm missed the measured one by 4 percentage points in the median, but by 19 to 28 in copper, TiN and AuAl₂, and in an earlier test by 38 in VN."}, "notes": ["The spectrum is that of independent particles, without local fields or spin–orbit coupling. The free electrons' damping isn't calculated, but taken as 0.1 eV. The transitions between bands are smeared by 0.1 eV, and their lifetimes, which would smooth peaks and dips, are left out.", "A reflectance is a flat surface's at normal incidence, and the colour is that of its mirror reflection in daylight. They and ε are means over polarisations. The film is free-standing and has that mean ε, and the sunlight is AM1.5G. The sphere is far smaller than the wavelength, and a value for a range is a mean over photon energy.", "The lowest plasmon is taken as the first energy at which ε₁ rises through zero with an ε₂ under 2, or under 5 if that zero is sharp. The strongest peak of energy loss can lie far higher. Over 8 eV ε₁ often grazes zero, so the plasmon can be many eV wide, and another zero could have counted. Its energy hasn't been tested against measurement."], "structure": {"origin_choice": 2, "cell": {"a": 4.264, "c": 10.579}, "sites": [["Sr", "2c", 0.25, 0.25, 0.2506], ["Rh", "2a", 0.75, 0.25, 0], ["Pd", "2c", 0.25, 0.25, 0.6335], ["Ge", "2b", 0.75, 0.25, 0.5], ["Ge", "2c", 0.25, 0.25, 0.8811]], "relaxed_in": "r²SCAN", "starting_structure": "a calculated one from the Open Quantum Materials Database"}, "values": {"unscreened_plasma_energy_of_free_electrons_eV": 4.45, "least_unscreened_plasma_energy_over_polarisations_eV": 3.28, "polarisation_of_plasmon_and_onset": "across c", "lowest_plasmon_eV": 13.22, "interband_onset_eV": null, "reflectance_percent": {"450 nm": 47, "550 nm": 60, "633 nm": 60, "650 nm": 60}, "permittivity_at_633_nm": {"ε1": -6.7, "ε2": 16}, "interband_ε2": {"0.5 eV": 30, "0.75 eV": 38, "1 eV": 41, "1.25 eV": 25, "1.5 eV": 25, "2 eV": 15, "3 eV": 7.1, "5 eV": 6.7}, "plasmonic_quality_−ε1/ε2_at_633_nm": 0.42, "colour_CIELAB": {"L*": 81, "a*": -3, "b*": 12, "C*": 12}, "sunlight_absorbed_by_an_opaque_piece_percent": 39, "daylight_through_a_10_nm_film_percent": 33, "width_of_hyperbolic_range_eV": 0.0, "absorption_of_a_small_sphere_in_water_um2_per_um3": {"400 to 700 nm": 26, "700 to 1350 nm": 5.2}, "mean_interband_ε2_from_800_to_2500_nm": 32}, "ground_state": {"method": "r²SCAN", "program": "dft", "energy_above_hull_meV_per_atom": 30, "magnetic_order": "none"}, "notes_on_the_results": {"notes": ["The free electrons' plasma energy is 4.45 eV (4.9 across c and 3.3 along c). The plasmon is given for light polarised across c, where the crystal conducts best. That polarisation's ε₁ first rises through zero at 4.03 eV, but with an ε₂ of 5.4 that is too damped to count as a plasmon. The lowest zero that is sharp, or has little loss, is the plasmon at 13.22 eV. By axis, the lowest plasmons are: none under 8 eV (a zero at 4.03 eV is too damped) across c and 7.26 eV (a zero at 0.59 eV is too damped) along c.", "Up to 8 eV, the mean ε₂ of the transitions between bands has local peaks of 43 at 0.9 eV and 7.2 at 5.2 eV. For light polarised across c, the ε₂ of the transitions between bands is already over 1 at 0.3 eV, the lowest energy that is looked at, so no onset is given. A clear window, in which it stays under 1 just above the plasmon, is looked for only where the plasmon lies under 5 eV.", "The absorption of a small sphere of it in water has no strong, clear peak between 0.5 and 5 eV. The sphere's plasmon needs ε₁ near −3.5 and a small ε₂.", "From 5.50 eV to 7.26 eV, ε₁ is negative for one polarisation and positive for another, and that is the widest of several such stretches. But to count as hyperbolic it has to be larger in size than ε₂ in both, and no such range is 0.05 eV wide. Within that stretch it comes nearest at 7.04 eV, where ε is 0.78 + 4.7i across c and −0.70 + 3.6i along c."]}, "run_times": {"this_property": ["r²SCAN single point with independent-particle optics (10 atoms, 294 k-points, 147-point k-mesh for the optics, 162 bands, k·p interpolation between the k-points): 87 s on 4 vCPUs (AMD EPYC)."]}}